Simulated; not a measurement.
{"formula": "LaMgSi", "space_group": "P4/nmm", "property": "optical response and colour of a metal", "method": {"name": "r²SCAN", "program": "dft", "known_error": "In our tests on 21 metals, its reflectance near 633 nm missed the measured one by 4 percentage points in the median, but by 19 to 28 in copper, TiN and AuAl₂, and in an earlier test by 38 in VN."}, "notes": ["The spectrum is that of independent particles, without local fields or spin–orbit coupling. The free electrons' damping isn't calculated, but taken as 0.1 eV. The transitions between bands are smeared by 0.1 eV, and their lifetimes, which would smooth peaks and dips, are left out.", "A reflectance is a flat surface's at normal incidence, and the colour is that of its mirror reflection in daylight. They and ε are means over polarisations. The film is free-standing and has that mean ε, and the sunlight is AM1.5G. The sphere is far smaller than the wavelength, and a value for a range is a mean over photon energy.", "These are the figures of the magnetic order that is given, and can change much with that order. The plasma energy and colour can be far off if the moments are false. r²SCAN misplaces the f levels of La, so the transitions from or to them are unreliable.", "The lowest plasmon is taken as the first energy at which ε₁ rises through zero with an ε₂ under 2, or under 5 if that zero is sharp. The strongest peak of energy loss can lie far higher. Over 8 eV ε₁ often grazes zero, so the plasmon can be many eV wide, and another zero could have counted. Its energy hasn't been tested against measurement.", "The remaining notes are on the crystal's structure and ground state.", "r²SCAN can give a metal moments that are too large, or that the real one lacks, and can choose the wrong order."], "values": {"unscreened_plasma_energy_of_free_electrons_eV": 2.1, "least_unscreened_plasma_energy_over_polarisations_eV": 1.81, "polarisation_of_plasmon_and_onset": "across c", "lowest_plasmon_eV": 13.06, "interband_onset_eV": null, "reflectance_percent": {"450 nm": 55, "550 nm": 51, "633 nm": 54, "650 nm": 53}, "permittivity_at_633_nm": {"ε1": 15, "ε2": 27}, "interband_ε2": {"0.5 eV": 15, "0.75 eV": 14, "1 eV": 14, "1.25 eV": 15, "1.5 eV": 15, "2 eV": 26, "3 eV": 18, "5 eV": 6.4}, "colour_CIELAB": {"L*": 77, "a*": 2, "b*": -2, "C*": 3}, "sunlight_absorbed_by_an_opaque_piece_percent": 51, "daylight_through_a_10_nm_film_percent": 19, "width_of_hyperbolic_range_eV": 0.0, "absorption_of_a_small_sphere_in_water_um2_per_um3": {"400 to 700 nm": 10, "700 to 1350 nm": 3.3}, "mean_interband_ε2_from_800_to_2500_nm": 14}, "structure": {"origin_choice": 2, "cell": {"a": 4.348, "c": 7.738}, "sites": [["La", "2c", 0.25, 0.25, 0.3524], ["Mg", "2a", 0.75, 0.25, 0], ["Si", "2c", 0.25, 0.25, 0.7759]], "relaxed_in": "r²SCAN", "starting_structure": "a calculated one from the Alexandria database"}, "ground_state": {"method": "r²SCAN", "program": "dft", "energy_above_hull_meV_per_atom": 26, "magnetic_order": "ferromagnetic"}, "notes_on_the_results": {"notes": ["The free electrons' plasma energy is 2.10 eV (2.2 across c and 1.8 along c). The plasmon is given for light polarised across c, where the crystal conducts best. That polarisation's ε₁ first rises through zero at 0.43 eV, but with an ε₂ of 22 that is too damped to count as a plasmon. The lowest zero that is sharp, or has little loss, is the plasmon at 13.06 eV.", "Up to 8 eV, the mean ε₂ of the transitions between bands has a local peak of 26 at 2.0 eV. For light polarised across c, the ε₂ of the transitions between bands is already over 1 at 0.3 eV, the lowest energy that is looked at, so no onset is given. A clear window, in which it stays under 1 just above the plasmon, is looked for only where the plasmon lies under 5 eV.", "The absorption of a small sphere of it in water has no strong, clear peak between 0.5 and 5 eV, but rises to 84 μm² per μm³ by 5 eV. The sphere's plasmon needs ε₁ near −3.5 and a small ε₂.", "From 2.69 eV to 3.14 eV, ε₁ is negative for one polarisation and positive for another, and that is the widest of several such stretches. But to count as hyperbolic it has to be larger in size than ε₂ in both, and no such range is 0.05 eV wide. Within that stretch it comes nearest at 2.73 eV, where ε is 1.8 + 18i across c and −3.4 + 34i along c."]}, "run_times": {"this_property": ["r²SCAN single point with independent-particle optics (6 atoms, 576 k-points, 93 bands, k·p interpolation between the k-points, spin-polarised): 2.4 min on 4 vCPUs (Intel Xeon)."]}}